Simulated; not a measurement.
{"title": "SiCl₃* + H* → SiCl₂* + HCl(g), at two bonded surface atoms (Si–SiCl₃ and Si–H) on otherwise H-covered Si(110)", "sort": "elimination from an adsorbed fragment", "process": "epitaxy on Si from the vapour, or its doping, pretreatment or contamination", "equation": "SiCl₃* + H* → SiCl₂* + HCl(g)", "surface": "H-covered Si(110): unreconstructed. Each dangling bond bears H, except at the reacting site. The site is two bonded surface atoms (Si and Si), of which the first bears SiCl₃ and the second H. In the equation, * marks a group on the surface.", "series": [{"series": "elimination from an adsorbed fragment, as the reaction changes (crystal: Si; face: (110); cover of the other sites: H; site: two bonded surface atoms)", "what_changes": "the reaction", "here": "SiCl₃* + H* → SiCl₂* + HCl(g), at two bonded surface atoms (Si–SiCl₃ and Si–H)"}, {"series": "elimination from an adsorbed fragment, as the face changes (reaction: SiCl₃* + H* → SiCl₂* + HCl(g); crystal: Si; cover of the other sites: H)", "what_changes": "the face", "here": "(110), at two bonded surface atoms (Si–SiCl₃ and Si–H)"}, {"series": "elimination from an adsorbed fragment, as the crystal changes (reaction: SiCl₃* + H* → SiCl₂* + HCl(g); face: (110); cover of the other sites: H; site: two bonded surface atoms)", "what_changes": "the crystal", "here": "Si, at two bonded surface atoms (Si–SiCl₃ and Si–H)"}, {"series": "elimination from an adsorbed fragment, as the site's atoms change (reaction: SiCl₃* + H* → SiCl₂* + HCl(g); crystal: Si; face: (110); cover of the other sites: H; site: two bonded surface atoms)", "what_changes": "the site's atoms", "here": "at two bonded surface atoms (Si–SiCl₃ and Si–H)"}], "method": {"slab": "The slab has 5 atomic layers, and was built at the bulk's r²SCAN+rVV10 lattice constants. Its lowest layer is held, as is the underside's ending of H. The top's reconstruction and cover were chosen, and weren't tested against others. For this record DFT relaxed all but the 24 held atoms of the slab's 87 (Si₆₁H₂₃Cl₃), in a periodic cell of 11.53 by 10.87 Å at 90° (1.25 nm²) that is 25 Å high. Any DFT that went into making the slab beforehand, as for its lattice constants, was done in our DFT code, another plane-wave PAW code.", "dft": "Plane-wave PAW DFT in VASP 6.6.1, with a cutoff of 500 eV, a 2×2 mesh of k-points shifted from Γ by 0.5 and 0.5 of a step, Gaussian smearing of 0.02 eV and a dipole correction. Each gas is one molecule in a box, at the same cutoff. The PAW datasets are VASP's Cl_h, H_GW and Si, whose projectors are applied in real space on slabs. Structures were converged on r²SCAN+rVV10's own forces, to 0.03 eV/Å unless a doubt says otherwise, by our optimiser, in which a learned potential only chooses the next point. Each energy is then a single point from a fresh start, with its total moment held at a whole number. Where a closed shell on a slab had orbitals that polarise easily, or a narrow gap, a start with opposed moments was tried too, and a triplet if that won, if the gap was narrow or, in r²SCAN+rVV10, if one atom had filled and empty levels close together. A molecule with a small gap was tried at other total moments. Other methods began from r²SCAN+rVV10's moments, and on a slab kept an open shell's total. The lowest state is given, and that search can miss a lower one. The values in HSE06-D3(BJ), rev-vdW-DF2 and RPBE are such single points on r²SCAN+rVV10's structures, and not those methods' own minima or saddles. RPBE has no dispersion term, so can put a state that dispersion binds, as it does a large adsorbed molecule, far too high. Short launches in RPBE start each run, seed its spins, and print the charges of r²SCAN+rVV10's orbitals, which they then hold still. Their energies and forces, of which VASP can warn, aren't used.", "search": "Paths were searched with the potential PET-MAD (PET-MAD-S 1.6, learned from r²SCAN without spin), with D3(BJ) added. From 6 choices of reacting atoms it relaxed 95 poses with the bonds half made, tried to climb from 4 of them to saddles, and drove the bonds from 10 other starts, and found 13 paths, repeats included. The choices were of these sorts: the group's Cl leaves with the other site's H; the group's Cl leaves with the other site's H, and its Si atom bonds to that site. 4 of the lowest paths were then tried in DFT. The record gives one that runs downhill from the gas if there is one, and otherwise the lowest, preferring those without side reactions. Each saddle has a negative curvature in DFT, and was followed down on both sides. A lower path, or another reaction altogether, may exist.", "clusters": "A value “on a cluster” is the slab's in HSE06-D3(BJ), plus the named method's less HSE06-D3(BJ)'s on H9Cl3Si5, which is cut from each structure around the reacting atoms, with H on its 7 cut bonds. A gas is its own cluster. Those runs are PySCF's, all-electron and scalar-relativistic (X2C), with density fitting and no counterpoise correction. The functionals are in x2c-TZVPPall with added diffuse functions, and the VV10 and rVV10 terms are evaluated on densities that were converged without them. CCSD(T) is on restricted Hartree–Fock orbitals in x2c-TZVPPall, with a frozen core, and without the empty natural orbitals that MP2 and HSE06 hardly fill. MP2 adds those orbitals and the step to x2c-QZVPPall with diffuse functions, without extrapolating. Whatever the cluster leaves out, such as most of a molecule's binding by dispersion, stays the hybrid's. As a test of the cut, the change from r²SCAN+rVV10 to HSE06-D3(BJ) in the barrier differs by 0.01 eV between cluster and slab, or 1% of that value. In six other cases, ωB97M-V's values on a cluster lay a mean 0.07 eV (6%) from its values on the whole slab in our DFT code, mostly binding more, and 0.19 eV (25%) for one adsorption.", "zero_point_terms": "They are harmonic, from the vibrations of 10 atoms at and around the reacting bonds, with all the others held. Each is for r²SCAN+rVV10's own states, and needn't suit a method whose value is between others. DFT's are from central differences of 0.03 Å, which soften the turning of an X–H, so that a free H₂'s or HF's reads up to about 200i cm⁻¹. "}, "known_errors": ["This sort of step hasn't been checked against measurements. Where 17 of our saddles' energies from the gas were set against experiments, mostly for small molecules on silicon and metals, r²SCAN+rVV10 was off by 0.38 eV on average (70% of their mean size), and too low in 16. On the same structures the error was 0.30 eV (55%) in rev-vdW-DF2, 0.28 eV (51%) in RPBE. These checks, and any counts of repeated searches, are from calculations in our DFT code, another code. On our DFT code's structures for 81 cases, VASP's barriers and energies differed from that code's by a mean 0.016 eV in r²SCAN+rVV10 (1.4% of their mean size), by 0.009 eV or less in HSE06-D3(BJ) and RPBE (under 1%), and by 0.031 eV in rev-vdW-DF2 (3%). In the 38 quickest of 64 cases that were repeated whole, r²SCAN+rVV10's values differed by a median 0.013 eV (1%). But three of those searches ended with another path or site, and had values up to fourfold, or 1.5 eV, apart.", "In 94 random steps of this kind, a second search with two to four times the tries found a path more than 0.1 eV lower, or one with no barrier, in 6, where barriers averaged 1.0 eV. Six slower ones hadn't ended, and neither search can find a mechanism that wasn't among its routes.", "In our DFT code, a finer k-mesh moved barriers and reaction energies by under 0.01 eV on average (under 1%), and by 0.17 eV at most.", "Energies are electronic ones, extrapolated to no smearing, with no zero-point, thermal or entropy terms and no spin–orbit coupling. They hold for this slab and coverage, and the slab's size wasn't varied for this case."], "reacting_bonds": {"site_and_mechanism": "the group's Cl leaves with the other site's H, and its Si atom bonds to that site", "bonds_to_form": ["Cl87–H83", "Si84–Si2"], "bonds_to_break": ["Si84–Cl87", "Si2–H83"]}, "outcome": "One saddle was found on the path.", "values": [{"quantity": "barrier", "definition": "The energy of the saddle less that of the surface before the step.", "eV": {"r²SCAN+rVV10": 2.99, "CCSD(T) on a cluster": 3.37, "HSE06-D3(BJ)": 3.05, "rev-vdW-DF2": 2.82, "RPBE": 2.8, "ωB97M-V on a cluster": 3.35}, "agreement": "The slab's 3 methods with dispersion span 0.23 eV, or 8% of r²SCAN+rVV10's value.", "zero_point_term_to_add_eV": {"r²SCAN+rVV10": -0.12}}, {"quantity": "reverse barrier", "definition": "The energy of the saddle less that of the path's end.", "eV": {"r²SCAN+rVV10": 0.69, "CCSD(T) on a cluster": 0.95, "HSE06-D3(BJ)": 0.77, "rev-vdW-DF2": 0.63, "RPBE": 0.8, "ωB97M-V on a cluster": 0.87}, "agreement": "The slab's 3 methods with dispersion span 0.14 eV, or 20% of r²SCAN+rVV10's value.", "zero_point_term_to_add_eV": {"r²SCAN+rVV10": -0.07}}, {"quantity": "reaction energy", "definition": "The energy of the products apart less that of the surface before the step. It's negative where the step releases energy. The surface after was relaxed from this path's end, and may not be in its lowest form.", "eV": {"r²SCAN+rVV10": 2.48, "CCSD(T) on a cluster": 2.57, "HSE06-D3(BJ)": 2.48, "rev-vdW-DF2": 2.37, "RPBE": 1.88, "ωB97M-V on a cluster": 2.64}, "agreement": "The slab's 3 methods with dispersion agree on the sign, and span 0.11 eV, or 4% of r²SCAN+rVV10's value. RPBE, without dispersion, has the same sign as r²SCAN+rVV10.", "zero_point_term_to_add_eV": {"r²SCAN+rVV10": -0.07}}, {"quantity": "reaction energy before anything leaves", "definition": "The energy of the path's end less that of the surface before the step.", "eV": {"r²SCAN+rVV10": 2.3, "CCSD(T) on a cluster": 2.42, "HSE06-D3(BJ)": 2.28, "rev-vdW-DF2": 2.19, "RPBE": 2.01, "ωB97M-V on a cluster": 2.48}, "agreement": "The slab's 3 methods with dispersion agree on the sign, and span 0.11 eV, or 5% of r²SCAN+rVV10's value. RPBE, without dispersion, has the same sign as r²SCAN+rVV10.", "zero_point_term_to_add_eV": {"r²SCAN+rVV10": -0.04}}, {"quantity": "desorption energy of what leaves", "definition": "The energy of the products apart less that of the path's end. It includes the surface's relaxation afterwards, and no barrier to it was searched for.", "eV": {"r²SCAN+rVV10": 0.18, "CCSD(T) on a cluster": 0.15, "HSE06-D3(BJ)": 0.2, "rev-vdW-DF2": 0.18, "RPBE": -0.12, "ωB97M-V on a cluster": 0.16}, "agreement": "The slab's 3 methods with dispersion agree on the sign, and span 0.02 eV, or 11% of r²SCAN+rVV10's value. RPBE, without dispersion, has the opposite sign to r²SCAN+rVV10.", "zero_point_term_to_add_eV": {"r²SCAN+rVV10": -0.03}}], "rate_constants": {"about": "log₁₀ of rates in s⁻¹ over one saddle at one site, by harmonic transition-state theory. Each takes its method's energies, and r²SCAN+rVV10's quantum vibrations of the atoms that the zero-point terms cover, with those under 50 cm⁻¹ raised to that. The spread is that of the methods with dispersion. It isn't the whole error, since tunnelling, other paths, anharmonic motion and the other atoms' entropy are left out. None is given where a barrier is too low for the theory, or from a molecule that the method binds by under 3kT. They haven't been checked against measurements, and aren't rates of growth or etching.", "tables": [{"of": "From the surface before the step over the saddle.", "rates": [{"celsius": 400, "log10_per_second": {"r²SCAN+rVV10": -8.2, "CCSD(T) on a cluster": -11.1, "HSE06-D3(BJ)": -8.7, "rev-vdW-DF2": -7.0, "RPBE": -6.9, "ωB97M-V on a cluster": -10.9}, "spread_in_decades": 4.1}, {"celsius": 600, "log10_per_second": {"r²SCAN+rVV10": -3.2, "CCSD(T) on a cluster": -5.4, "HSE06-D3(BJ)": -3.5, "rev-vdW-DF2": -2.2, "RPBE": -2.1, "ωB97M-V on a cluster": -5.3}, "spread_in_decades": 3.2}, {"celsius": 800, "log10_per_second": {"r²SCAN+rVV10": 0.0, "CCSD(T) on a cluster": -1.9, "HSE06-D3(BJ)": -0.3, "rev-vdW-DF2": 0.7, "RPBE": 0.8, "ωB97M-V on a cluster": -1.7}, "spread_in_decades": 2.6}, {"celsius": 1000, "log10_per_second": {"r²SCAN+rVV10": 2.1, "CCSD(T) on a cluster": 0.6, "HSE06-D3(BJ)": 1.9, "rev-vdW-DF2": 2.8, "RPBE": 2.9, "ωB97M-V on a cluster": 0.7}, "spread_in_decades": 2.2}]}]}, "notes": ["HSE06-D3(BJ)'s exact exchange is on VASP's coarser grid (PRECFOCK = Fast). "], "states": {"about": "All of these are r²SCAN+rVV10's, unless a key names another method. An atom's number is its place in the cell, and a bonded neighbour is any atom within about 1.3 times the sum of the covalent radii, which at a saddle can be a mere contact. Energies count from the surface before the step, with any arriving gas far away. An imaginary wavenumber is from DFT's curvature along a direction that the optimiser's model gave, so its size is roughly a lower limit. Stiff vibrations are the harmonic ones above 1300 cm⁻¹, of the atoms around the reacting bonds alone. A slab's gap and edges are those of the whole thin slab at its k-points, surface states and underside included, so they aren't the material's own. Those points omit Γ, so they can overstate even the slab's gap, and serve only to compare states. Where a molecule has no bound empty level, its LUMO is a state of its box. The dipole is the whole cell's, and is positive where its positive end is on top. Bader's charges are left out where their basins were doubtful, and on a slab with covalent bonds between like atoms, where their signs can mislead. Hirshfeld's are on another scale, and are usually several times smaller. ", "in_order": [{"state": "the surface before the step", "is": "a minimum", "energy_eV": 0.0, "lengths_Å": {"Cl87–H83": 4.68, "Si84–Si2": 3.69, "Si84–Cl87": 2.05, "Si2–H83": 1.49}, "stiff_vibrations_per_cm": [2161, 2169], "bonded_neighbours_Å": {"Si2": "H83 1.49, Si14 2.34, Si4 2.35, Si5 2.35", "H83": "Si2 1.49", "Si84": "Cl85 2.05, Cl86 2.05, Cl87 2.05, Si5 2.39", "Cl87": "Si84 2.05"}, "hirshfeld_charges_e": {"Si2": 0.05, "H83": -0.07, "Si84": 0.28, "Cl87": -0.08}, "gap_eV": {"r²SCAN+rVV10": 2.06, "HSE06-D3(BJ)": 2.5}, "band_edges_from_the_vacuum_eV": {"r²SCAN+rVV10": {"highest_filled": -5.64, "lowest_empty": -3.57}, "HSE06-D3(BJ)": {"highest_filled": -5.88, "lowest_empty": -3.38}}, "dipole_e_Å": -0.23}, {"state": "the path's start", "is": "a minimum", "energy_eV": 0.0, "lengths_Å": {"Cl87–H83": 3.03, "Si84–Si2": 3.7, "Si84–Cl87": 2.05, "Si2–H83": 1.49}}, {"state": "the saddle", "is": "a saddle", "energy_eV": 2.99, "lengths_Å": {"Cl87–H83": 1.75, "Si84–Si2": 2.55, "Si84–Cl87": 2.78, "Si2–H83": 1.78}, "angles_deg": {"Si84–Cl87–H83": 39, "Si2–H83–Cl87": 158, "Cl87–Si84–Si2": 81, "H83–Si2–Si84": 45}, "imaginary_wavenumber_per_cm": 648, "stiff_vibrations_per_cm": [2194], "bonded_neighbours_Å": {"Si2": "H83 1.78, Si5 2.32, Si14 2.34, Si4 2.35, Si84 2.55", "H83": "Si2 1.78, Si84 1.81", "Si84": "H83 1.81, Cl85 2.03, Cl86 2.03, Si5 2.35, Si2 2.55", "Cl87": "none"}, "hirshfeld_charges_e": {"Si2": 0.04, "H83": -0.03, "Si84": 0.27, "Cl87": -0.26}, "gap_eV": {"r²SCAN+rVV10": 1.81, "HSE06-D3(BJ)": 2.26}, "dipole_e_Å": -0.53}, {"state": "the path's end", "is": "a minimum", "energy_eV": 2.3, "lengths_Å": {"Cl87–H83": 1.29, "Si84–Si2": 2.37, "Si84–Cl87": 3.8, "Si2–H83": 2.84}, "stiff_vibrations_per_cm": [2186, 2727], "bonded_neighbours_Å": {"Si2": "Si4 2.35, Si14 2.36, Si5 2.36, Si84 2.37", "H83": "Cl87 1.29", "Si84": "Cl86 2.04, Cl85 2.05, Si5 2.31, Si2 2.37", "Cl87": "H83 1.29"}, "hirshfeld_charges_e": {"Si2": -0.02, "H83": 0.06, "Si84": 0.2, "Cl87": -0.09}, "gap_eV": {"r²SCAN+rVV10": 1.95, "HSE06-D3(BJ)": 2.38}, "dipole_e_Å": -0.33}, {"state": "the surface after the step", "is": "a minimum", "lengths_Å": {"Si84–Si2": 2.34}, "stiff_vibrations_per_cm": [2187], "bonded_neighbours_Å": {"Si2": "Si84 2.34, Si14 2.35, Si4 2.35, Si5 2.36", "Si84": "Cl86 2.05, Cl85 2.05, Si5 2.33, Si2 2.34"}, "hirshfeld_charges_e": {"Si2": -0.02, "Si84": 0.2}, "gap_eV": {"r²SCAN+rVV10": 1.95, "HSE06-D3(BJ)": 2.38}, "band_edges_from_the_vacuum_eV": {"r²SCAN+rVV10": {"highest_filled": -5.49, "lowest_empty": -3.54}, "HSE06-D3(BJ)": {"highest_filled": -5.75, "lowest_empty": -3.36}}, "dipole_e_Å": -0.19}, {"state": "the leaving gas", "is": "a molecule of HCl", "lengths_Å": {"Cl87–H83": 1.28}, "stiff_vibrations_per_cm": [2973], "bonded_neighbours_Å": {"H83": "Cl87 1.28", "Cl87": "H83 1.28"}, "hirshfeld_charges_e": {"H83": 0.11, "Cl87": -0.11}, "homo_lumo_gap_eV": {"r²SCAN+rVV10": 7.8, "HSE06-D3(BJ)": 8.31}}]}, "structures": {"about": "Positions in Å of the reacting groups and the atoms that hold them, with the vacuum along +z. The slab is periodic in its plane, so two bonded atoms may be printed a cell apart. The minima and saddles are r²SCAN+rVV10's.", "the path's start": "Si2 3.84 1.33 14.86; Si4 1.93 2.70 14.87; Si5 5.77 2.67 14.97; Si14 3.85 -0.01 12.94; H83 3.81 0.41 16.03; Si84 5.79 3.38 17.25; Cl85 7.49 2.67 18.15; Cl86 5.70 5.35 17.80; Cl87 4.21 2.48 18.21", "the saddle": "Si2 3.87 1.45 14.70; Si4 1.91 2.73 14.82; Si5 5.82 2.69 14.86; Si14 3.82 -0.10 12.95; H83 3.65 0.92 16.39; Si84 4.84 2.17 16.94; Cl85 6.10 1.10 18.12; Cl86 3.99 3.69 17.98; Cl87 2.80 0.53 17.87", "the path's end": "Si2 3.83 1.39 14.87; Si4 1.90 2.74 14.83; Si5 5.80 2.68 14.80; Si14 3.82 -0.07 13.02; H83 2.81 0.32 17.30; Si84 4.88 2.14 16.85; Cl85 5.93 0.93 18.12; Cl86 3.84 3.44 18.03; Cl87 2.14 -0.02 18.35"}, "run_times": ["relaxations with the learned potential PET-MAD and D3(BJ) (87 atoms): 35 s on 8 vCPUs (AMD EPYC).", "search for the step's paths with the learned potential PET-MAD and D3(BJ) (87 atoms): 1,440 s on 16 vCPUs (AMD EPYC).", "single points of a molecule or a capped cluster in HSE06-D3(BJ), ωB97M-V, r²SCAN+rVV10, in a triple-zeta basis, in PySCF, 5 runs (2 to 17 atoms): 18 to 200 s each on 8 vCPUs (AMD EPYC, Intel Xeon).", "CCSD(T) of a molecule or a capped cluster in a triple-zeta basis, with MP2 in a quadruple-zeta one, in PySCF, 4 runs (15 to 17 atoms): 184 to 843 s each on 16 vCPUs (AMD EPYC).", "CCSD(T) of a molecule or a capped cluster in a triple-zeta basis, with MP2 in a quadruple-zeta one, in PySCF (2 atoms): 6 s on 8 vCPUs (AMD EPYC)."]}